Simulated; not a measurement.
{"molecule": "Ti(OtBu)3", "what": "How tris(tert-butoxo)titanium ionises, takes up an electron and breaks into ions, in the gas", "formula": "C12H27O3Ti", "ligands": {"OtBu": "tert-butoxo"}, "about": "Each species is calculated as one molecule in vacuum, in its lowest form found. Molecules are chosen to fill series, and some have never been made.", "series": ["The ions of M(OtBu)3, in the gas", "The ions of TiX3, in the gas", "The ions of TiCl₃₋ₙ(OtBu)ₙ, in the gas", "The ions of Ti(OtBu)ₙ, in the gas", "Ions by the loss of OtBu from M(OtBu)3, in the gas", "Ions by the loss of X from TiX3, in the gas", "Ions by the loss of OtBu from Ti(OtBu)ₙ, in the gas"], "method": {"program": "PySCF 2.15.1, with density fitting. Our own code converges most of its orbitals, by direct minimisation, moves the atoms, and does some of its sums in a faster order.", "structures": "Relaxed in ωB97X-D3(BJ) and def2-TZVP (def2-SVP on C and H past 12 atoms), with core potentials beyond Kr, and with diffuse s and p functions for an anion. Differences of its forces gave the harmonic vibrations. Hirshfeld's charges and spins rest on spherical, spin-restricted Hartree–Fock atoms in their ground configurations, with fractional fillings.", "search": "A neutral's shapes, conformers and spins were searched with the learned potential OrbMol-v2, and then with DFT. Each ion was relaxed in its likely spins, first in def2-SVP, from the neutral's structure, from forms that the potential proposed and, with up to 8 atoms, from stretched and bent ones. It's the lowest form that any start reached, even if its bonds changed. Other isomers weren't searched for, and may lie lower.", "energies": "Differences of single points on those structures, with all electrons and scalar relativity (X2C), in x2c-TZVPPall with diffuse s, p and d functions (on H, x2c-TZVPall with a diffuse s). Each electronic state is the lowest found in ωB97X-D3(BJ), and the other methods start from it. Open shells are unrestricted, and so is a singlet where that was found to lower it. The main method is ωB97M-V, whose VV10 term is added after convergence, and B2GP-PLYP is a double hybrid. Each species has the spin that is lowest in ωB97M-V, unless all three other functionals put another lower. PBE0, and r²SCAN more so, tend to spread a hole or an extra electron too widely, which makes such ions too stable. An anion counts only if it holds its electron, in ωB97M-V and at its own structure, since the energy of one that doesn't depends on the basis.", "shared_terms": "Every method's value includes the same spin–orbit shift, from two-component X2C with Boettger's screening, in a split-valence basis, with 30% exact and 70% non-collinear Slater exchange, whose spin part is scaled where a transition metal's spin would otherwise change. In tests that scaling itself lowered a state by up to 0.14 eV (2% of an ionisation energy), and which states had it isn't recorded. The shift can also miss much of a degenerate level's lowering, which matters most in small radicals of heavy metals. Adiabatic values and thresholds are for 0 K, with the same unscaled zero-point energies. Vertical ones have none. An affinity is positive where the anion lies below the neutral.", "neutrals_whose_search_was_refined_in_PBE0-D3(BJ)_in_dft": ["Ti(OtBu)3", "Ti(OtBu)2", "OtBu"]}, "checks_against_measurements": ["On 24 measured vertical ionisation energies of transition metals' compounds (d⁰ and d¹⁰ halides and oxides, metallocenes and two carbonyls), ωB97M-V is off by a mean of 0.22 eV (2.3%), which passes the limit of 5% that was set beforehand, as do its trends. It had no case like this one, so this counts as unchecked.", "On 23 measured adiabatic ionisation energies of transition metals' compounds (small oxides, carbonyls, Cp compounds and three monofluorides), ωB97M-V is off by a mean of 0.22 eV (2.9%), which passes the limit of 5% that was set beforehand, as do its trends. It had no case like this one, so this counts as unchecked.", "On 36 measured adiabatic electron affinities of transition metals' compounds (mostly oxides and carbonyls, with only two halides), ωB97M-V is off by a mean of 0.20 eV (9.8%), which passes the limit of 12% that was set beforehand, as do its trends. It had no case like this one, so this counts as unchecked.", "On 14 measured vertical detachment energies (two thirds of them of metal halides' closed-shell anions), ωB97M-V is off by a mean of 0.13 eV (2.7%), but that is too few to judge. It gave no value for 1 more. Its mean signed error is -2.0%, and its largest is 0.22 eV. Its differences between related molecules are 17% off, and 5 of the 5 that are clearly not zero have the right sign. The other methods' mean errors are PBE0-D3(BJ) 11.1% on 14, r²SCAN-D4 15.0% on 14, B2GP-PLYP-D3(BJ) 5.4% on 14, CCSD(T) 1.2% on 14.", "On 16 measured thresholds of dissociative ionisation (of halomethanes, three hydrides and three carbonyls), ωB97M-V is off by a mean of 0.25 eV (2.1%), which passes the limit of 3% that was set beforehand, as do its trends. It had no case like this one, so this counts as unchecked.", "Vertical affinities and the other thresholds have no check of their own."], "check_of_the_search": "120 of these molecules, of up to 25 atoms, were drawn at random and calculated again from other starts, with twice the search. Of 63 main-group ones, 59 kept their ionisation energies and adiabatic affinity within 0.05 eV (about 0.5% of an ionisation energy), and in 1 a value changed by over 0.2 eV or only one search found the ion. Of 57 with a transition metal, 54 kept their ionisation energies and adiabatic affinity within 0.05 eV (about 0.5% of an ionisation energy), and in none a value changed by over 0.2 eV or only one search found the ion.", "check_in_a_second_code": "Psi4 1.11 repeated ωB97M-V's single points for 56 small molecules drawn at random, from its own first guess and with no search for the electronic state. Of 99 adiabatic ionisation energies and affinities, 88 agree within 0.02 eV (about 0.2% of an ionisation energy, or 1% of an affinity), and 9 differ by over 0.1 eV. In 8 of those Psi4's total energies are the higher, as they would be if it stopped in a higher state. The median difference is 0.3 meV. ", "doubts": ["Some of these results are doubtful; see the notes after them."], "ionisation": {"vertical_ionisation_energy": {"eV": {"ωB97M-V": 6.71, "PBE0-D3(BJ)": 6.51, "r²SCAN-D4": 6.24, "B2GP-PLYP-D3(BJ)": 6.24}, "agreement": "They agree on its sign, and span 0.47 eV (7% of ωB97M-V's).", "of_which_eV": {"spin–orbit": 0.0}}, "adiabatic_ionisation_energy": {"eV": {"ωB97M-V": 6.35, "PBE0-D3(BJ)": 6.19, "r²SCAN-D4": 5.96, "B2GP-PLYP-D3(BJ)": 5.97}, "agreement": "They agree on its sign, and span 0.39 eV (6% of ωB97M-V's).", "of_which_eV": {"zero-point": 0.05, "spin–orbit": 0.0}}, "the_ion's_relaxation_from_the_neutral's_structure_in_ωB97M-V_eV": -0.41, "the_orbital_that_is_emptied_in_ωB97M-V": {"percent_on": {"Ti 3d": 76, "Ti 4s": 17, "beyond the free atoms' filled and partly filled shells": 5}, "rms_radius_Å": 1.2, "without_that_electron_it_is_a": "singlet"}}, "attachment": {"vertical_electron_affinity": {"eV": {"ωB97M-V": 0.03, "PBE0-D3(BJ)": -0.1, "r²SCAN-D4": 0.0, "B2GP-PLYP-D3(BJ)": 0.0}, "agreement": "They leave its sign open, as one is within 0.05 eV of zero, and span 0.13 eV.", "of_which_eV": {"spin–orbit": 0.0}}, "adiabatic_electron_affinity": {"eV": {"ωB97M-V": 0.21, "PBE0-D3(BJ)": 0.0, "r²SCAN-D4": 0.06, "B2GP-PLYP-D3(BJ)": 0.05}, "agreement": "They leave its sign open, as one is within 0.05 eV of zero, and span 0.21 eV (100% of ωB97M-V's).", "of_which_eV": {"zero-point": 0.08, "spin–orbit": 0.0}}, "anion's_vertical_detachment_energy": {"eV": {"ωB97M-V": 0.31, "PBE0-D3(BJ)": 0.11, "r²SCAN-D4": 0.17, "B2GP-PLYP-D3(BJ)": 0.18}, "agreement": "They agree on its sign, and span 0.20 eV (65% of ωB97M-V's).", "of_which_eV": {"spin–orbit": 0.0}}, "the_ion's_relaxation_from_the_neutral's_structure_in_ωB97M-V_eV": -0.1, "the_extra_electron's_orbital_in_the_relaxed_anion_in_ωB97M-V": {"percent_on": {"Ti 3d": 68, "Ti 4s": 27}, "rms_radius_Å": 1.8, "without_that_electron_it_is_a": "doublet"}}, "breaking": {"a_threshold_is": "The least energy that an electron has to bring, for two parts at rest in their lowest forms. An ion can appear later than that, since no barrier or rate of breaking is calculated, and attachment happens only at the molecule's resonances, which aren't calculated either. A negative threshold means that the step gives out energy. To break a bond into neutrals or an ion pair, an electron usually has to excite the molecule first, which can take several eV more than the energy given. Only the breaks that are listed were calculated, and another, such as one within a ligand or the loss of H2 or HX, may need less.", "breaks": [{"parts": [{"species": "Ti(OtBu)2", "name": "bis(tert-butoxo)titanium", "spins": {"Ti(OtBu)2": "triplet", "Ti(OtBu)2⁺": "doublet", "Ti(OtBu)2⁻": "doublet"}, "in_ωB97M-V_eV": {"adiabatic ionisation energy": 6.08, "adiabatic electron affinity": 0.69}}, {"species": "OtBu", "name": "tert-butoxyl radical", "spins": {"OtBu": "doublet", "OtBu⁺": "singlet", "OtBu⁻": "singlet"}, "in_ωB97M-V_eV": {"adiabatic ionisation energy, to OtBu⁺ (rearranged)": 5.83, "adiabatic electron affinity": 1.78}, "notes": ["OtBu⁺ has 1 stretched or broken C–C bond (2.40 Å) and 1 new C–O contact at a bonding distance (1.47 Å).", "In the search's def2-SVP, the lowest form with the neutral's bonds is a triplet 3.6 eV higher, which may not be a minimum."]}], "thresholds": [{"bond dissociation energy at 0 K": "Ti(OtBu)3 → Ti(OtBu)2 + OtBu", "eV": {"ωB97M-V": 4.72, "PBE0-D3(BJ)": 4.62, "r²SCAN-D4": 4.72, "B2GP-PLYP-D3(BJ)": 4.83}, "agreement": "They agree on its sign, and span 0.21 eV (4% of ωB97M-V's).", "of_which_eV": {"zero-point": -0.09, "spin–orbit": 0.0}}, {"dissociative ionisation": "e⁻ + Ti(OtBu)3 → Ti(OtBu)2⁺ + OtBu + 2 e⁻", "eV": {"ωB97M-V": 10.8, "PBE0-D3(BJ)": 10.67, "r²SCAN-D4": 10.68, "B2GP-PLYP-D3(BJ)": 10.88}, "agreement": "They agree on its sign, and span 0.21 eV (2% of ωB97M-V's).", "of_which_eV": {"zero-point": -0.07, "spin–orbit": 0.0}, "dissociation_energy_of_Ti(OtBu)3⁺_into_these_in_ωB97M-V_eV": 4.45}, {"dissociative ionisation": "e⁻ + Ti(OtBu)3 → Ti(OtBu)2 + OtBu⁺ (rearranged) + 2 e⁻", "eV": {"ωB97M-V": 10.55, "PBE0-D3(BJ)": 10.52, "r²SCAN-D4": 10.65, "B2GP-PLYP-D3(BJ)": 10.65}, "agreement": "They agree on its sign, and span 0.13 eV (1% of ωB97M-V's).", "of_which_eV": {"zero-point": -0.04, "spin–orbit": 0.0}, "dissociation_energy_of_Ti(OtBu)3⁺_into_these_in_ωB97M-V_eV": 4.2}, {"dissociative attachment": "e⁻ + Ti(OtBu)3 → Ti(OtBu)2⁻ + OtBu", "eV": {"ωB97M-V": 4.03, "PBE0-D3(BJ)": 4.18, "r²SCAN-D4": 4.31, "B2GP-PLYP-D3(BJ)": 4.36}, "agreement": "They agree on its sign, and span 0.33 eV (8% of ωB97M-V's).", "of_which_eV": {"zero-point": -0.13, "spin–orbit": 0.0}, "dissociation_energy_of_Ti(OtBu)3⁻_into_these_in_ωB97M-V_eV": 4.24}, {"dissociative attachment": "e⁻ + Ti(OtBu)3 → Ti(OtBu)2 + OtBu⁻", "eV": {"ωB97M-V": 2.94, "PBE0-D3(BJ)": 2.96, "r²SCAN-D4": 3.01, "B2GP-PLYP-D3(BJ)": 3.01}, "agreement": "They agree on its sign, and span 0.07 eV (2% of ωB97M-V's).", "of_which_eV": {"zero-point": -0.14, "spin–orbit": 0.0}, "dissociation_energy_of_Ti(OtBu)3⁻_into_these_in_ωB97M-V_eV": 3.15}, {"ion pair": "e⁻ + Ti(OtBu)3 → Ti(OtBu)2⁺ + OtBu⁻ + e⁻", "eV": {"ωB97M-V": 9.03, "PBE0-D3(BJ)": 9.01, "r²SCAN-D4": 8.97, "B2GP-PLYP-D3(BJ)": 9.06}, "agreement": "They agree on its sign, and span 0.09 eV (1% of ωB97M-V's).", "of_which_eV": {"zero-point": -0.12, "spin–orbit": 0.0}}]}], "notes": ["In ωB97M-V the lowest dissociative ionisation here is e⁻ + Ti(OtBu)3 → Ti(OtBu)2 + OtBu⁺ (rearranged) + 2 e⁻, at 10.55 eV. It's the lowest in the other methods too.", "Of the thresholds given, the lowest whose ion keeps its own bonds is e⁻ + Ti(OtBu)3 → Ti(OtBu)2⁺ + OtBu + 2 e⁻, at 10.80 eV.", "In ωB97M-V the lowest dissociative attachment here is e⁻ + Ti(OtBu)3 → Ti(OtBu)2 + OtBu⁻, at 2.94 eV. It's the lowest in the other methods too."]}, "structures": [{"species": "Ti(OtBu)3", "spin": "doublet", "⟨S²⟩_in_ωB97M-V": 0.75, "in_ωB97X-D3(BJ)": {"parts": [{"part": "Ti", "count": 1, "Hirshfeld_charge_e": 0.54, "Hirshfeld_spin": 0.98}, {"part": "OtBu", "count": 2, "distances_Å": {"Ti–O": 1.805}, "Hirshfeld_charge_e": -0.18, "Hirshfeld_spin": 0.01}, {"part": "OtBu", "count": 1, "distances_Å": {"Ti–O": 1.791}, "Hirshfeld_charge_e": -0.18, "Hirshfeld_spin": 0.01}], "angles_degrees": {"O–Ti–O": [120, 121]}, "zero_point_energy_eV": 10.307, "atoms_Å": "Ti 0.000 0.000 0.000; C 1.067 2.791 2.117; C 1.753 2.515 0.776; C 1.569 3.695 -0.181; C 3.240 2.210 0.980; O 1.151 1.378 0.188; H 1.178 1.923 2.786; H 1.503 3.672 2.615; H -0.008 2.973 1.964; H 0.497 3.887 -0.344; H 2.030 4.610 0.224; H 2.032 3.469 -1.154; H 3.714 1.976 0.014; H 3.361 1.340 1.645; H 3.762 3.069 1.430; C 0.790 -3.215 -2.263; C -0.309 -2.149 -2.268; C -1.614 -2.715 -1.698; C -0.528 -1.602 -3.681; O 0.117 -1.078 -1.446; H 1.733 -2.787 -2.637; H 0.959 -3.581 -1.238; H 0.516 -4.071 -2.900; H -1.456 -3.069 -0.666; H -1.984 -3.558 -2.304; H -2.390 -1.933 -1.677; H -1.297 -0.815 -3.668; H -0.854 -2.399 -4.368; H 0.407 -1.167 -4.066; C -2.376 0.765 3.056; C -2.289 -0.493 2.188; C -1.908 -1.712 3.032; C -3.607 -0.736 1.448; O -1.275 -0.295 1.224; H -1.412 0.949 3.555; H -3.156 0.662 3.827; H -2.615 1.640 2.432; H -0.941 -1.540 3.530; H -1.815 -2.602 2.391; H -2.668 -1.914 3.803; H -3.850 0.129 0.812; H -3.522 -1.626 0.805; H -4.436 -0.894 2.156"}}, {"species": "Ti(OtBu)3⁺", "spin": "singlet", "spins_relaxed": ["singlet", "triplet"], "starts_relaxed": {"by the learned potential": 40, "by DFT": 4}, "in_ωB97X-D3(BJ)": {"parts": [{"part": "Ti", "count": 1, "Hirshfeld_charge_e": 0.88}, {"part": "OtBu", "count": 3, "distances_Å": {"Ti–O": 1.727}, "Hirshfeld_charge_e": 0.04}], "angles_degrees": {"O–Ti–O": [115]}, "zero_point_energy_eV": 10.355, "atoms_Å": "Ti 0.000 0.000 0.000; C 2.678 2.833 0.449; C 1.214 2.861 0.023; C 0.409 3.892 0.805; C 1.060 3.034 -1.485; O 0.658 1.555 0.365; H 3.232 2.057 -0.101; H 3.147 3.804 0.234; H 2.765 2.640 1.529; H 0.492 3.711 1.887; H 0.791 4.903 0.594; H -0.653 3.859 0.518; H -0.003 3.006 -1.773; H 1.597 2.242 -2.028; H 1.471 4.005 -1.796; C 0.125 -2.377 -3.107; C -0.458 -0.981 -2.912; C -1.975 -1.012 -2.757; C -0.011 -0.015 -4.004; O 0.092 -0.473 -1.659; H 1.224 -2.337 -3.149; H -0.180 -3.047 -2.288; H -0.240 -2.804 -4.052; H -2.272 -1.668 -1.924; H -2.440 -1.394 -3.678; H -2.368 0.000 -2.571; H -0.401 0.996 -3.814; H -0.390 -0.353 -4.980; H 1.087 0.031 -4.056; C -2.712 1.446 1.760; C -2.658 -0.070 1.608; C -2.455 -0.773 2.947; C -3.865 -0.616 0.853; O -1.485 -0.380 0.796; H -1.803 1.824 2.253; H -3.580 1.733 2.372; H -2.813 1.932 0.777; H -1.558 -0.390 3.459; H -2.352 -1.859 2.805; H -3.323 -0.592 3.598; H -3.961 -0.131 -0.130; H -3.774 -1.702 0.707; H -4.784 -0.419 1.425"}}, {"species": "Ti(OtBu)3⁻", "spin": "singlet", "spins_relaxed": ["singlet", "triplet"], "electronic_energies_of_other_low_spins_over_this_one_eV": {"triplet": {"ωB97M-V": 0.29, "PBE0-D3(BJ)": 0.12, "r²SCAN-D4": 0.27, "B2GP-PLYP-D3(BJ)": 0.33}}, "starts_relaxed": {"by the learned potential": 72, "by DFT": 6}, "in_ωB97X-D3(BJ)": {"parts": [{"part": "Ti", "count": 1, "Hirshfeld_charge_e": 0.15}, {"part": "OtBu", "count": 2, "distances_Å": {"Ti–O": 1.863}, "Hirshfeld_charge_e": -0.39}, {"part": "OtBu", "count": 1, "distances_Å": {"Ti–O": 1.84}, "Hirshfeld_charge_e": -0.37}], "angles_degrees": {"O–Ti–O": [118, 120, 122]}, "zero_point_energy_eV": 10.231, "atoms_Å": "Ti 0.000 0.000 0.000; C 0.973 2.688 2.177; C 1.736 2.494 0.857; C 1.593 3.751 -0.017; C 3.221 2.224 1.148; O 1.210 1.407 0.167; H 1.053 1.774 2.787; H 1.363 3.543 2.758; H -0.095 2.857 1.966; H 0.529 3.920 -0.246; H 2.002 4.648 0.481; H 2.124 3.601 -0.971; H 3.761 2.063 0.201; H 3.316 1.307 1.752; H 3.694 3.062 1.690; C 0.746 -3.285 -2.229; C -0.342 -2.199 -2.200; C -1.601 -2.742 -1.504; C -0.688 -1.766 -3.634; O 0.143 -1.095 -1.505; H 1.655 -2.886 -2.709; H 1.007 -3.570 -1.198; H 0.417 -4.184 -2.780; H -1.359 -3.021 -0.466; H -2.014 -3.623 -2.027; H -2.370 -1.954 -1.466; H -1.448 -0.969 -3.604; H -1.074 -2.607 -4.237; H 0.211 -1.360 -4.126; C -2.389 0.722 3.100; C -2.288 -0.530 2.214; C -1.932 -1.753 3.074; C -3.625 -0.767 1.494; O -1.291 -0.337 1.268; H -1.425 0.900 3.603; H -3.178 0.621 3.865; H -2.611 1.600 2.472; H -0.958 -1.590 3.562; H -1.841 -2.643 2.431; H -2.695 -1.948 3.848; H -3.847 0.092 0.841; H -3.553 -1.664 0.859; H -4.457 -0.903 2.207"}}], "notes_on_the_results": {"doubts": ["In the reference determinant of B2GP-PLYP-D3(BJ), Ti(OtBu)2⁻ is a mixture of spins (⟨S²⟩ is 1.03, against 0.75 for a pure doublet), which makes B2GP-PLYP-D3(BJ) less sure."]}, "run_times": ["ωB97X-D3(BJ) relaxations of a neutral species, with its vibrations, and its single points in four functionals and with spin–orbit coupling, and its ions at that structure, its Hartree–Fock orbitals and its dipole in small fields, in PySCF (43 atoms): 8,398 s on 32 vCPUs (AMD EPYC).", "search over the ions' shapes, conformers and spins, with the learned potential OrbMol-v2, 3 runs (14 to 43 atoms): 132 to 485 s each on 4 vCPUs (AMD EPYC).", "ωB97X-D3(BJ) relaxations of a cation, with its vibrations, and its single points in four functionals and with spin–orbit coupling, in PySCF (43 atoms): 4,191 s on 32 vCPUs (AMD EPYC).", "ωB97X-D3(BJ) relaxations of an anion, with its vibrations, and its single points in four functionals and with spin–orbit coupling, in PySCF (43 atoms): 6,591 s on 32 vCPUs (AMD EPYC).", "ωB97X-D3(BJ) relaxations of a neutral species, with its vibrations, and its single points in four functionals and with spin–orbit coupling, and its ions at that structure, its Hartree–Fock orbitals and its dipole in small fields, in PySCF (29 atoms): 3,654 s on 16 vCPUs (AMD EPYC).", "ωB97X-D3(BJ) relaxations of a cation, with its vibrations, and its single points in four functionals and with spin–orbit coupling, in PySCF (29 atoms): 3,224 s on 16 vCPUs (AMD EPYC).", "ωB97X-D3(BJ) relaxations of an anion, with its vibrations, and its single points in four functionals and with spin–orbit coupling, in PySCF (29 atoms): 4,498 s on 16 vCPUs (AMD EPYC).", "ωB97X-D3(BJ) relaxations of a neutral species, with its vibrations, and its single points in four functionals and with spin–orbit coupling, and its ions at that structure, its Hartree–Fock orbitals and its dipole in small fields, in PySCF (14 atoms): 989 s on 4 vCPUs (AMD EPYC).", "ωB97X-D3(BJ) relaxations of a cation, with its vibrations, and its single points in four functionals and with spin–orbit coupling, in PySCF (14 atoms): 421 s on 4 vCPUs (AMD EPYC).", "ωB97X-D3(BJ) relaxations of an anion, with its vibrations, and its single points in four functionals and with spin–orbit coupling, in PySCF (14 atoms): 438 s on 4 vCPUs (AMD EPYC)."]}